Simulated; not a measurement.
{"formula": "VAu2", "space_group": "Cmcm", "property": "relaxed structure and ground state", "method": {"name": "LDA", "program": "dft", "in_general": "The crystal is relaxed with density functional theory in a plane-wave PAW code, using LDA, the local density approximation, with spin. DFT starts from a learned potential's guess (PET-MAD or PET-OMat) where that lies near the starting structure, and from the starting structure too where the guess goes far. A few collinear magnetic orders are tried wherever a moment survives, and the relaxation keeps the starting symmetry unless such an order lowers it. All this is at 0 K, for perfectly ordered crystals, without zero-point energy, spin–orbit coupling, a Hubbard U or long-range dispersion forces.", "caveats": ["Its PAW files were made for PBE, and in tests two programs' LDA formation energies typically differed by 0.01 eV per atom, and by 0.02 in oxides.", "It is sometimes given in Amm2, a subgroup of this structure's Cmcm."]}, "values": {"volume_Å3_per_atom": 15.19, "density_g_per_cm3": 16.21, "formation_energy_eV_per_atom": -0.019, "band_gap_eV": 0.0, "magnetic_order": "antiferromagnetic", "net_spin_moment_μB_per_formula_unit": 0.0, "largest_atomic_spin_moment_μB": 0.73}, "structure": {"cell": {"a": 8.3, "b": 4.784, "c": 4.589}, "sites": [["V", "4c", 0, 0.1751, 0.25], ["Au", "8g", 0.1627, 0.6865, 0.25]], "relaxed_in": "LDA", "starting_structure": "a measured one from the Crystallography Open Database", "before_relaxation": {"space_group": "Cmcm", "cell": {"a": 8.482, "b": 4.81, "c": 4.684}, "sites": [["V", "4c", 0, 0.22, 0.25], ["Au", "8g", 0.17, 0.72, 0.25]]}}, "measured": ["Measured at an unlisted temperature: a = 8.482 Å, b = 4.810 Å and c = 4.684 Å (Zeitschrift für Metallkunde 53, 433, 1962; COD 1510476). The relaxed volume is 4.7% smaller. In the measured cell, the relaxed fractional coordinates put every atom within 0.22 Å of its measured place."], "notes_on_the_results": {"notes": ["Relaxed VAu₂: space group Cmcm, 6 atoms in the primitive cell, 15.19 Å³ per atom, 16.21 g/cm³", "Neighbours: V has 10 Au at 2.70 to 2.80 Å and 2 V at 2.84 Å [anticuboctahedron]. Au has 5 V at 2.70 to 2.80 Å and 7 Au at 2.70 to 2.91 Å [anticuboctahedron].", "DFT ends in this structure both from the starting structure and from a learned potential's guess.", "Formation energy: −0.019 eV per atom, from bcc V (space group Im-3m) and fcc Au (space group Fm-3m).", "Magnetism: undecided, since the lowest states are too close to rank with confidence. The results here are for one of them, which is antiferromagnetic, with no net moment. Spins are opposed in all of the V–V pairs at 2.84 Å and in none at 3.86 Å. The spins form (110) layers 1.4 to 2.7 Å apart, two up and two down. The moments within atomic spheres, whose radii are about 0.4 of each atom's shortest bond and so grow with it, are V ±0.73 μB. A first search missed these moments, which only some starts reach. DFT often gives such a metal moments that the real one lacks, so these may not be real.", "This is the lowest state found from 12 collinear starts. On the structure relaxed from parallel spins, rougher runs with fewer k-points give the states these energies in meV per V, by the share of V–V pairs that are opposed: this order (all at 2.82 Å), −2.1; no moments, 0. With each relaxed and with the full k-points, this state lies 1.8 meV per V below the state without moments.", "Band gap (LDA): none, so it is a metal. The density of states at the Fermi level, averaged over about 0.1 eV, is 0.82 per eV per atom."]}, "run_times": {"this_calculation": ["LDA single point, 17 runs: from 5 s (6 atoms, 90 k-points, spin-polarised) to 54 s (12 atoms, 192 k-points, spin-polarised, light settings) on 4 vCPUs (Intel Xeon), summing to 6.0 min.", "LDA single point, 2 runs (12 atoms, spin-polarised): 11 s (192 k-points, light settings) and 13 s (504 k-points) on 16 vCPUs (AMD EPYC).", "LDA relaxation, 5 runs (spin-polarised): from 13 s (6 atoms, 448 k-points, 12 steps) to 23 s (12 atoms, 504 k-points, 5 steps) on 16 vCPUs, summing to 84 s.", "LDA relaxation, 2 runs (6 atoms, 5 steps): 12 s (448 k-points) and 13 s (144 k-points, spin-polarised) on 4 vCPUs (Intel Xeon).", "LDA single point with band energies (12 atoms, 504 k-points, bands at 343 k-points, spin-polarised): 34 s on 16 vCPUs (AMD EPYC).", "Together these used 63 vCPU-minutes."]}}